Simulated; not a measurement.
{"fragment": "C2H5", "formula": "C2H5", "face": "CsCl-type RuSi(110)", "about": "Part of a network of reactions for the thermal atomic layer deposition of RuSi on itself. The slab was cut from the crystal at rev-vdW-DF2's lattice (a = 2.931 Å), and is 6.3 Å thick, with its lowest 50% of atoms held and Ru and Si outermost. In rev-vdW-DF2 it had the lowest surface energy of 8 endings of 5 low-index faces that aren't polar, each in its smallest cell, at chemical potentials midway between those of the film's equilibria with its two neighbouring solids. In rev-vdW-DF2's tests of this slab with Cl, CO and an adatom, a finer k-mesh than the energies' moved an energy of adsorption by up to 0.03 eV (1.5%), a wider cell (where the site was the same) by 0.02 eV (1.1%), and more held layers by 0.04 eV (2.2%), where the percentages are of those energies' mean size. The film is taken to be this form of the crystal, though it may grow in another, or be amorphous.", "method": "Plane-wave PAW DFT. rev-vdW-DF2 made the structures and vibrations, from starts that learned potentials proposed, and r²SCAN+rVV10, optB88-vdW and RPBE are single points on those structures. optB88-vdW is close kin to rev-vdW-DF2, so their agreement shows little, and RPBE has no dispersion, so it binds large fragments too weakly. A star marks what is adsorbed. Each fragment is alone in its cell on a clean face, where a film that grows is crowded and rough. Energies are electronic, with no zero-point energy unless they say so. The slab is Ru32Si32, with its lowest 32 atoms held, in a cell of 0.97 nm² by 25 Å, with a dipole correction. Its k-mesh is 2×2 shifted for structures and 3×3 for energies, which are extrapolated from a Gaussian smearing of 0.2 eV. Each energy had a search for lower electronic states. rev-vdW-DF2's also tested for a magnet, and the other methods have spin only where it found one. Free molecules and solids were relaxed in rev-vdW-DF2 too, in cells and meshes of their own, and each method has one cutoff for them and the slab. Atoms count as bonded within 1.22 times the sum of their covalent radii plus 0.1 Å, and hollows of different stacking aren't told apart. Wavenumbers are with the slab held still, so by the reduced mass the stretch of a bond to one of its atoms is too low, by up to about half where that atom is much the lighter.", "search": "The learned potential PET-MAD relaxed 40 starts, which were made by docking it at random sites. It then tried 16 changes to the lowest. Another learned potential relaxed 96 more starts. DFT relaxed 5 of the proposed structures.", "known_errors": ["Against 9 binding energies of H, O and small molecules on Ru, Rh and Ir, derived from measurements, the mean absolute error was 0.33 eV (29% of the mean size) in rev-vdW-DF2, 0.49 (43%) in r²SCAN+rVV10, 0.33 (29%) in optB88-vdW and 0.29 (25%) in RPBE. In rev-vdW-DF2, all of them were too strong. RPBE's error is mostly that of NH₃ and two alkanes, which it binds too weakly or not at all. In rev-vdW-DF2, 7 differences between them of over 0.2 eV (0.61 on average) were 25% off, and 100% had the right sign. So rev-vdW-DF2 missed our pass mark (0.2 eV and 25%, with differences under 50% off and 85% right in sign). Trends between faces are barely tested. No measured case had a halogen, a precursor or a large ligand, or was on Mo or a compound.", "A random 75 early fragments were searched again, about three times as hard and from another seed. In rev-vdW-DF2 that found a state over 0.1 eV lower (3% of a mean formation energy) in 6 of them, by at most 0.8 eV. The larger ones among them had had about 50 to 65 starts on PET-MAD, where later ones have 112."], "first_starts_that_became_something_else_on_PET-MAD": {"C2H4* + H*": 2}, "formation_energy_eV": {"reaction": "2 CH4(g) → C2H5* + 1.5 H2(g)", "rev-vdW-DF2": 1.23, "r²SCAN+rVV10": 1.35, "optB88-vdW": 1.08, "RPBE": 1.81, "range": "0.73 eV, 53% of their mean size (0.27 eV without RPBE)", "signs": "agree"}, "in_rev-vdW-DF2": {"bonded": "C to 1 Si", "bonds_to_the_slab_Å": {"C1–Si(s)": [1.93]}, "own_bonds_Å": {"C1–H2": 1.1, "C1–H3": 1.1, "C1–C4": 1.53, "C4–H5": 1.1, "C4–H6": 1.1, "C4–H7": 1.1}, "bader_charge_e": -0.6, "bader_charges_e": {"C1": -0.62, "H2": 0.01, "H3": 0.01, "C4": 0.03, "H5": -0.01, "H6": -0.01, "H7": -0.0}, "work_function_eV": {"clean": 5.14, "with_it": 4.88}, "largest_move_of_a_slab_atom_Å": 0.65, "poses_and_their_eV_above_it_on_the_structures_mesh": [["C to 1 Ru", -0.03], ["C to 1 Si", 0.0]], "structure_Å": "C1 0.00 0.00 2.58; H2 -1.01 -0.34 2.88; H3 0.08 1.06 2.89; C4 1.09 -0.85 3.24; H5 1.01 -1.91 2.93; H6 2.09 -0.51 2.95; H7 1.01 -0.82 4.34; Si(s) 0.04 -0.01 0.65"}, "run_times": ["a search for a fragment's poses with the learned potential PET-MAD (71 atoms): 113 s on 16 vCPUs (AMD EPYC).", "relaxations with a learned potential, and not DFT (71 atoms): 8 s on one shared H100.", "rev-vdW-DF2 relaxation of a slab, 6 runs (64 to 71 atoms): 22 to 304 s each on 16 vCPUs (AMD EPYC, Intel Xeon).", "rev-vdW-DF2 single point on a slab, with a search for lower electronic states, 4 runs (64 to 71 atoms): 13 to 322 s each on 16 vCPUs (AMD EPYC, Intel Xeon).", "r²SCAN+rVV10 single point on a slab, with a search for lower electronic states, 2 runs (64 to 71 atoms): 79 to 83 s each on 16 vCPUs (AMD EPYC).", "optB88-vdW single point on a slab, with a search for lower electronic states, 2 runs (64 to 71 atoms): 22 to 58 s each on 16 vCPUs (AMD EPYC, Intel Xeon).", "RPBE single point on a slab, with a search for lower electronic states, 2 runs (64 to 71 atoms): 19 to 23 s each on 16 vCPUs (AMD EPYC).", "rev-vdW-DF2 force constants of an adsorbate by finite differences in the DFT code, 2 runs (71 atoms): 724 to 750 s each on 16 vCPUs (Intel Xeon)."]}